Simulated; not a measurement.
{"step": "SiH2I2* → SiH2I* + I*", "covered_by": "Si*, 14 in the cell, or 13.4 a nm²", "face": "δ-Ni₂Si(100)", "about": "Part of a network of reactions for the thermal atomic layer deposition of Ni2Si on itself. The slab was cut from the crystal at rev-vdW-DF2's lattice (a = 5.016, b = 3.715, c = 7.040 Å), and is 6.9 Å thick, with its lowest 44% of atoms held and Ni outermost. In rev-vdW-DF2 it had the lowest surface energy, by only 1 to 3%, of 57 endings of 9 low-index faces that aren't polar, each in its smallest cell, at chemical potentials midway between those of the film's equilibria with its two neighbouring solids. In rev-vdW-DF2's tests of this slab with Cl, CO and an adatom, a finer k-mesh than the energies' moved an energy of adsorption by up to 0.007 eV (0.5%), a wider cell (where the site was the same) by 0.009 eV (0.7%), and more held layers by 0.07 eV (5.0%), where the percentages are of those energies' mean size. The film is taken to be this form of the crystal, though it may grow in another, or be amorphous.", "method": "Plane-wave PAW DFT in our DFT code. rev-vdW-DF2 made the structures and vibrations, from starts that learned potentials proposed, and r²SCAN+rVV10, optB88-vdW and RPBE are single points on those structures. optB88-vdW is close kin to rev-vdW-DF2, so their agreement shows little. RPBE has no dispersion, so it binds large fragments too weakly, to the slab and to each other. A star marks what is adsorbed. Energies are electronic, with no zero-point energy unless they say so. PET-MAD ran with D3 dispersion. The slab is Ni48Si24, with its lowest 32 atoms held, in a cell of 1.05 nm² by 27.5 Å, with a dipole correction. Its k-mesh is 2×2 shifted for structures and 3×3 for energies, which are extrapolated from a Gaussian smearing of 0.2 eV. Each energy had a search for lower electronic states. rev-vdW-DF2's also tested for a magnet, and the other methods have spin only where it found one. In a bond or a structure the slab's atoms are marked (s) and the layer's (l), and z is from the slab's highest atom under the layer alone. Atoms count as bonded within 1.22 times the sum of their covalent radii plus 0.1 Å, and hollows of different stacking aren't told apart. Wavenumbers are with the slab held still, so by the reduced mass the stretch of a bond to one of its atoms is too low, by up to about half where that atom is much the lighter. The layer is held still too, so the stretch of a heavy atom's bond to one of its light atoms can be several times too low. The layer serves as the surface. Its atoms stay near their places in the lowest arrangement found in which all touch the slab, and none of the slab's moves by over about 1.8 Å. Each energy is taken against that layer alone. Whatever the equation names is added to the whole layer. Whether such a layer would form, or last at a process's temperature, isn't tested here. Each reactant and product is at its lowest found, in a cell of its own with the whole layer. But SiH2I2* was sought by landing the free molecule, so a lower form may lie behind a barrier. A path may pass through such a form, and the values still count from the given one.", "the_layer_alone_in_rev-vdW-DF2": {"copies_by_their_bonds": {"Si to 2 Ni": 4, "Si to 3 Ni and 2 Si": 4, "Si to 2 Ni and 1 Si": 2, "Si to 3 Ni and 1 Si": 2, "Si to 1 Ni": 2}, "contacts_of_bonding_length_between_copies": {"Si–Si": 18}}, "search": "The learned potential PET-MAD began 18 scans and 40 guesses with the bonds half made, and refined the lowest. DFT tried 3 of its lowest paths, and a lower one may exist. Moves between sites are taken to be faster than the step.", "known_errors": ["Against 15 barriers of small molecules on Ru, Rh, Ir and NiAl, derived from measurements (three are those of functionals that match molecular beams, one of them RPBE), the mean absolute error was 0.41 eV (46% of the mean size) in rev-vdW-DF2, 0.50 (55%) in r²SCAN+rVV10, 0.35 (39%) in optB88-vdW and 0.16 (18%) in RPBE. On average rev-vdW-DF2 put the 7 from the gas 0.56 eV (77%) too low, the 5 splittings on the surface 0.29 eV (31%) too low and the 3 recombinations 0.28 eV (22%) too high. In rev-vdW-DF2, 29 differences between them of over 0.2 eV (0.87 on average) were 58% off, and 86% had the right sign. So rev-vdW-DF2 missed our pass mark (0.2 eV and 25%, with differences under 50% off and 85% right in sign). RPBE met it. Trends between faces are barely tested. No measured case had a halogen, a precursor or a large ligand, or was on Mo or a silicide.", "That check is of clean faces. Among spectators only two values were checked, water's binding among O on Ru and CO's barrier to burning among O on Rh (with 0.44 of a layer, against the measured 0.5), and the mean absolute error was 0.18 eV (20% of the mean size) in rev-vdW-DF2, 0.33 (37%) in r²SCAN+rVV10, 0.18 (21%) in optB88-vdW and 0.27 (30%) in RPBE. These are too few for a pass.", "A lower arrangement may exist. A fragment that is no step's reactant has seldom had such a start.", "Of 161 random states and tops on covered faces, a search twice as long from another seed found one lower by over 0.1 eV for 29 (18%), by 1.12 eV at most, and only a higher one for 25. It found one for 1 of the 2 that had none.", "In 14 random cases with no spin in the narrower cells, VASP's r²SCAN+rVV10 gave the saddles' heights over their two ends within 0.008 eV of this program's on average (1.0% of their mean size), and 0.04 eV at worst."], "outcome": "The top is a saddle that was converged on DFT's forces, with a negative curvature along its mode. DFT relaxations from its two sides gave the structures before and after it. Those could stop at 0.05 eV/Å, so either may be a shelf and no true minimum. The saddle's mode hardly changes the reacting Si–I distance, so it's mainly another motion, such as a turn, a slide or an approach to the slab.", "top_above_the_reactants_eV": {"covered": {"rev-vdW-DF2": 0.23, "r²SCAN+rVV10": 0.24, "optB88-vdW": 0.34, "RPBE": 0.35, "range": "0.12 eV, 41% of their mean size (0.11 eV without RPBE)"}, "clean": {"rev-vdW-DF2": 0.3, "r²SCAN+rVV10": 0.34, "optB88-vdW": 0.27, "RPBE": 0.26}}, "top_above_the_free_molecule_eV": {"covered": {"rev-vdW-DF2": -0.4, "r²SCAN+rVV10": -0.4, "optB88-vdW": -0.39, "RPBE": 0.64, "range": "1.04 eV, 227% of their mean size (0.01 eV without RPBE)", "signs": "differ, but only by RPBE's"}, "clean": {"rev-vdW-DF2": -2.34, "r²SCAN+rVV10": -2.51, "optB88-vdW": -2.25, "RPBE": -1.08}}, "top_above_the_products_eV": {"covered": {"rev-vdW-DF2": 1.83, "r²SCAN+rVV10": 2.31, "optB88-vdW": 1.82, "RPBE": 1.88, "range": "0.49 eV, 25% of their mean size (0.49 eV without RPBE)"}, "clean": {"rev-vdW-DF2": 1.3, "r²SCAN+rVV10": 1.58, "optB88-vdW": 1.15, "RPBE": 1.29}}, "reaction_energy_eV": {"covered": {"rev-vdW-DF2": -1.59, "r²SCAN+rVV10": -2.08, "optB88-vdW": -1.48, "RPBE": -1.53, "range": "0.60 eV, 36% of their mean size (0.60 eV without RPBE)", "signs": "agree"}}, "rise_of_the_top_from_the_clean_face_eV": {"rev-vdW-DF2": 1.94, "r²SCAN+rVV10": 2.11, "optB88-vdW": 1.86, "RPBE": 1.73, "range": "0.38 eV, 20% of their mean size (0.25 eV without RPBE)", "signs": "agree"}, "rates": {"about": "By transition-state theory, at kT/h over the highest in free energy of the top and the two sides, with no tunnelling, diffusion or count of equivalent paths. Where two fragments meet, a constant is per site, and is to be multiplied by both coverages. The adsorbate's atoms vibrate harmonically on a rigid slab, with imaginary modes and those under 50 cm⁻¹ raised to that, which understates the entropy of what is loosely bound. They leave out the layer's own vibrations and the entropy of its arrangements.", "°C": [200, 300, 400], "forward": {"rev-vdW-DF2_zero_point_change_to_the_top_eV": -0.04, "rev-vdW-DF2_prefactor_over_the_top_at_300_°C_per_s": "1.1e+12", "log10_rate_constant_per_s": {"rev-vdW-DF2": [10.0, 10.3, 10.6], "r²SCAN+rVV10": [9.9, 10.3, 10.6], "optB88-vdW": [8.8, 9.4, 9.8], "RPBE": [8.7, 9.3, 9.8], "range": [1.3, 1.0, 0.8], "range_without_RPBE": [1.2, 0.9, 0.8]}}, "backward": {"rev-vdW-DF2_zero_point_change_to_the_top_eV": -0.03, "rev-vdW-DF2_prefactor_over_the_top_at_300_°C_per_s": "2.0e+12", "log10_rate_constant_per_s": {"rev-vdW-DF2": [-6.8, -3.5, -1.1], "r²SCAN+rVV10": [-12.0, -7.8, -4.8], "optB88-vdW": [-6.8, -3.5, -1.1], "RPBE": [-7.4, -4.0, -1.5], "range": [5.2, 4.3, 3.7], "range_without_RPBE": [5.2, 4.3, 3.7]}}, "from_the_gas": {"about": "Of an ideal gas that is trapped at every collision, and then either leaves or takes this step, on 15 sites a nm².", "collisions_per_site_and_s_at_10_Pa": [4800.0, 4400.0, 4000.0], "log10_chance_per_collision": {"rev-vdW-DF2": [-0.8, -1.3, -1.7], "r²SCAN+rVV10": [-0.8, -1.3, -1.7], "optB88-vdW": [-0.9, -1.4, -1.8], "RPBE": [-11.8, -10.5, -9.5], "range": [11.0, 9.2, 7.8], "range_without_RPBE": [0.1, 0.1, 0.1]}}}, "in_rev-vdW-DF2": {"apart": {"SiH2I2*": "no bond to the slab", "I*": "I to 1 Si", "SiH2I*": "Si to 1 Si"}, "along_the_path": {"before": {"eV_against_the_top_on_the_structures_mesh": -0.12, "parting_Si2–I5_Å": 2.48, "bonded": "no bond to the slab"}, "top": {"eV_against_the_top_on_the_structures_mesh": 0.0, "parting_Si2–I5_Å": 2.59, "bonded": "Si to 1 Si"}, "after": {"eV_against_the_top_on_the_structures_mesh": -1.59, "parting_Si2–I5_Å": 4.17, "bonded": "Si to 1 Si; I to 1 Si"}}, "at_the_top": {"bonds_to_the_slab_Å": {"Si2–Si(l)": [2.56]}, "own_bonds_Å": {"I1–Si2": 2.58, "Si2–H3": 1.49, "Si2–H4": 1.53, "Si2–I5": 2.59}, "bader_charge_e": -0.18, "bader_charges_e": {"I1": -0.46, "Si2": 1.88, "H3": -0.61, "H4": -0.6, "I5": -0.39}, "work_function_eV": {"the_layer_alone": 4.92, "with_it": 5.33}, "wavenumbers_cm-1": "19i 22 32 42 65 88 154 195 251 375 659 750 769 1831 2163", "structure_Å": "I1 0.00 0.00 5.01; Si2 1.04 -1.95 3.68; H3 1.04 -3.09 4.64; H4 -0.18 -1.96 2.76; I5 3.42 -0.94 3.68; Si(l) 1.79 -3.15 1.55"}}, "notes": ["SiH2I2* is bound differently on the clean face (I to 1 Ni; Si to 2 Ni; H to 1 Ni; I to 2 Ni), so the two faces' values are of unlike states.", "SiH2I2* is taken as it lands from the gas, with no full bond from its Si to the slab. A form with one may be much lower, and may be the one in which it lands on another face.", "In RPBE the reactant lies above the free molecule at this structure, so barriers and rates from that state mean little there."], "doubts": ["Some of these results are doubtful; see the notes after them."], "notes_on_the_results": {"doubts": ["In rev-vdW-DF2 2 of 5 starts of SiH2I2* on the clean face didn't stay as they were. The lowest of those became SiHI2* + H*, 0.02 eV below the given state, which may be short-lived.", "On PET-MAD 56 of 112 starts of SiH2I2* on the clean face broke up, so it may split as it lands. Its state is only the lowest that stayed whole.", "I* moves an atom of the slab or the layer by 0.78 Å, so it doesn't simply lie on the face as that was cut.", "SiH2I* moves an atom of the slab or the layer by 0.82 Å, so it doesn't simply lie on the face as that was cut.", "SiH2I* on the clean face has a pose 0.11 eV lower in rev-vdW-DF2 that counts as broken, though its Si–I distance is only 3.35 Å, so its energy depends on where a bond is taken to end.", "In rev-vdW-DF2 1 of 6 starts of SiH2I* on the clean face didn't stay as they were. The lowest of those became SiH2* + I*, 0.11 eV below the given state, which may be short-lived.", "The top moves an atom of the slab or the layer by 0.8 Å, so it doesn't simply lie on the face as that was cut."]}, "run_times": ["a search for a fragment's layers with the learned potential PET-MAD (97 atoms): 3,870 s on 16 vCPUs (AMD EPYC).", "anneals by molecular dynamics, and relaxations with a learned potential, and not DFT (86 atoms): 100 s on one shared H100.", "relaxations with a learned potential, and not DFT (86 atoms): 1 s on one shared H100.", "rev-vdW-DF2 relaxation of a slab in our DFT code, 5 runs (86 atoms): 56 to 295 s each on 16 vCPUs (AMD EPYC, Intel Xeon).", "rev-vdW-DF2 single point on a slab in our DFT code, with a search for lower electronic states, 4 runs (86 to 91 atoms): 29 to 448 s each on 16 vCPUs (AMD EPYC).", "a search for a fragment's poses with the learned potential PET-MAD (91 atoms): 871 s on 16 vCPUs (Intel Xeon).", "a search for a step's saddles with the learned potential PET-MAD (91 atoms): 2,983 s on 16 vCPUs (Intel Xeon).", "rev-vdW-DF2 search for a saddle and its ends in our DFT code, with the learned potential PET-MAD choosing the steps (91 atoms): 876 s on 16 vCPUs (AMD EPYC).", "r²SCAN+rVV10 single point on a slab in our DFT code, with a search for lower electronic states, 2 runs (86 to 91 atoms): 213 to 289 s each on 16 vCPUs (AMD EPYC, Intel Xeon).", "optB88-vdW single point on a slab in our DFT code, with a search for lower electronic states, 2 runs (86 to 91 atoms): 69 to 109 s each on 16 vCPUs (Intel Xeon).", "RPBE single point on a slab in our DFT code, with a search for lower electronic states, 2 runs (86 to 91 atoms): 64 to 68 s each on 16 vCPUs (Intel Xeon).", "rev-vdW-DF2 force constants of an adsorbate by finite differences in our DFT code (91 atoms): 952 s on 16 vCPUs (Intel Xeon)."]}